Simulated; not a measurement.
{"formula": "RbKOsF6", "space_group": "P312", "property": "refractive index and optical absorption", "method": {"name": "r²SCAN by independent particles, moved to HSE06's gap, without excitons, local fields, phonons or spin–orbit coupling", "program": "dft", "known_error": "We have no test on magnets, and in our tests on 54 other crystals with direct gaps over 1.2 eV, it missed the refractive index measured below the gap by 3% on average."}, "notes": ["Spin–orbit coupling, which is left out, may change the gap and this spectrum.", "The onsets share the error of HSE06's gap. In our one test on a magnet of a 4d or 5d metal HSE06's gap was about 2 eV wider than the measured one, and in 44 magnetic insulators of 3d metals it missed by 0.7 eV on average.", "The remaining notes are on the crystal's structure and ground state.", "The magnetic orders were compared without spin–orbit coupling, which is strong on Os, and can change which is lowest.", "r²SCAN can choose the wrong magnetic order, or give one to a crystal that really has none."], "caution": "Some of these results are doubtful; see the notes after them.", "values": {"refractive_index_at_long_wavelengths": 1.44, "electronic_permittivity": 2.07, "refractive_index_at_589_nm": 1.45, "refractive_index_at_589_nm_by_polarisation": {"across c": 1.46, "along c": 1.44}, "birefringence_at_long_wavelengths": 0.015, "birefringence_at_589_nm": 0.016, "abbe_number": null, "onset_of_direct_absorption_at_1_per_μm_eV": 6.75, "onset_above_band_gap_eV": 4.46, "onset_of_direct_absorption_at_10_per_μm_eV": 7.06, "direct_absorption_at_589_nm_per_μm": 0, "efficiency_of_an_ideal_solar_cell_0.5_μm_thick_by_direct_absorption_percent": 1.1}, "structure": {"cell": {"a": 6.238, "c": 5.433}, "sites": [["Rb", "1a", 0, 0, 0], ["K", "1d", "1/3", "2/3", 0.5], ["Os", "1f", "2/3", "1/3", 0.5], ["F", "6l", 0.4092, 0.0767, 0.7058]], "relaxed_in": "r²SCAN", "starting_structure": "a calculated one from the Alexandria database"}, "ground_state": {"method": "r²SCAN", "program": "dft", "energy_above_hull_meV_per_atom": 55, "magnetic_order": "ferromagnetic", "kind_of_order_is_decided_in_this_method": false}, "notes_on_the_results": {"notes": ["Every transition is moved up by 1.57 eV, which makes the least direct gap 2.29 eV, as in HSE06. That is also its band gap.", "The transition across r²SCAN's least direct gap, at M, is forbidden or nearly so: its Kane energy 2|p|²/m is under 0.01 eV. No transition at that point up to 3.0 eV higher has a mean Kane energy of 1 eV.", "Direct absorption that is under 1 per μm, but can still matter in a thick piece, begins at the least direct gap of 2.29 eV.", "The polarisations' onsets lie close together: their spread, from where one reaches 1 per μm to where all do, is 0.04 eV.", "Up to 9 eV, the mean ε₂, smoothed by 0.1 eV, has peaks of 2.7 at 7.5 eV and 0.23 at 8.4 eV.", "The mean index rises by 0.0018 from 656 to 486 nm, for an Abbe number of 246.9, which doesn't count, since the crystal absorbs at or near those wavelengths.", "Sunlight (AM1.5G) offers 9.2 mA/cm² above the band gap of 2.29 eV, of which a film 500 nm thick on a mirror, with no reflection at its front, absorbs 0.6. With only the radiative loss of a perfect absorber with that gap, a film's efficiency would be 1.1%. That is as uncertain as the absorption near the edge.", "The shift exceeds the gap that it corrects, so the strength of the absorption near the edge is uncertain. Where that absorption is strong, the index is uncertain too, even at long wavelengths. In a magnet one shift for all transitions is crude, and those within an ion's own shell, which colour many such crystals, are missing. Its magnetic order, with its orbitals, has less symmetry than the given structure, and so adds to any difference between polarisations. Domains, or warmth, would average that part out. If p, d or f levels of Os form a band edge, spin–orbit coupling mixes them, which can brighten a weak or forbidden transition, though not one that parity forbids.", "The remaining notes are on the crystal's structure and ground state.", "The magnetic order is undecided, since the lowest states are too close to rank with confidence.", "A distortion to a lower symmetry strains the crystal by up to 0.7% and shifts atoms by up to 0.04 Å, which is averaged out in the structure that is given.", "Without a U, the gap in r²SCAN of a compound with moments on an open d shell can be several times too narrow.", "By the formula's charges, its Os has four 5d electrons, and in an octahedron spin–orbit coupling usually leaves such an ion with no moment (J = 0). So the real crystal may well have no moments on Os, and no order of them. In our tests K₂OsBr₆ and Ba₂YIrO₆ kept their moments even with the coupling, though both are really non-magnetic (Warzanowski et al., doi:10.1103/PhysRevB.108.125120, 2023; and Hammerath et al., arXiv:1707.06027, 2017)."]}, "run_times": {"this_property": ["HSE06 single point (9 atoms, 48 k-points, spin-polarised): 32 s on 16 vCPUs (Intel Xeon).", "r²SCAN single point with independent-particle optics (9 atoms, 216 k-points, 80 bands, k·p interpolation between the k-points, spin-polarised): 47 s on 16 vCPUs (Intel Xeon).", "r²SCAN single point with independent-particle optics (9 atoms, 216 k-points, 1 k-point for the optics, 19 empty bands, spin-polarised): 35 s on 16 vCPUs (Intel Xeon).", "Together these used 30 vCPU-minutes."]}}